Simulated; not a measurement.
{"formula": "CsHSO4", "space_group": "P2_1/c", "property": "infrared spectrum", "method": {"name": "r²SCAN, from the harmonic vibrations at Γ and the Born charges", "program": "dft", "known_error": "In our tests of r²SCAN on 200 measured infrared and Raman lines of 41 crystals, half of the frequencies were within 1.6% and nine in ten within 7%, soft ones worst, but no intensity was compared with a measurement."}, "notes": ["By symmetry, the optical modes are 21Ag + 21Bg, seen in Raman spectra alone; and 20Au + 19Bu, seen in infrared spectra alone.", "Only a few kinds of bond are examined in naming a mode's motion, so it may also stretch others.", "The lines are at their harmonic, transverse frequencies. Stability away from Γ wasn't calculated. Intensities are areas, averaged over directions and for a mole of the formula as it's written. A relative one has the largest as 100, and is null where symmetry forbids the line. Brackets give the direction of the field that is absorbed. Only the main shares of the kinetic energy are given.", "Harmonic stretches of bonds to H lie several per cent above the real ones.", "The remaining notes are on the crystal's structure and ground state.", "The gap in r²SCAN is typically 20 to 30% too narrow, by our tests."], "values": {"infrared_active_lines": 39, "strongest_line_cm-1": 2934, "its_intensity_km_per_mol": 2069, "total_intensity_km_per_mol": 5777, "highest_polar_longitudinal_frequency_cm-1": 3038, "lines": [{"frequency_cm-1": 41, "symmetry": "Ag", "relative_intensity": null, "raman_active": true, "kinetic_energy": "Cs 72%, O 18%"}, {"frequency_cm-1": 43, "symmetry": "Bg", "relative_intensity": null, "raman_active": true, "kinetic_energy": "Cs 57%, O 33%"}, {"frequency_cm-1": 45, "symmetry": "Bg", "relative_intensity": null, "raman_active": true, "kinetic_energy": "Cs 75%, O 18%"}, {"frequency_cm-1": 46, "symmetry": "Ag", "relative_intensity": null, "raman_active": true, "kinetic_energy": "Cs 71%, O 20%"}, {"frequency_cm-1": 47, "symmetry": "Au (∥ b)", "relative_intensity": 0, "raman_active": false, "kinetic_energy": "Cs 79%, O 16%"}, {"frequency_cm-1": 51, "symmetry": "Ag", "relative_intensity": null, "raman_active": true, "kinetic_energy": "Cs 89%"}, {"frequency_cm-1": 53, "symmetry": "Ag", "relative_intensity": null, "raman_active": true, "kinetic_energy": "O 83%", "motion": "turns HSO₄ groups"}, {"frequency_cm-1": 54, "symmetry": "Bu (⊥ b)", "relative_intensity": 0, "raman_active": false, "kinetic_energy": "Cs 88%"}, {"frequency_cm-1": 59, "symmetry": "Au (∥ b)", "relative_intensity": 0, "raman_active": false, "kinetic_energy": "Cs 78%, O 20%"}, {"frequency_cm-1": 62, "symmetry": "Bg", "relative_intensity": null, "raman_active": true, "kinetic_energy": "Cs 87%"}, {"frequency_cm-1": 63, "symmetry": "Bg", "relative_intensity": null, "raman_active": true, "kinetic_energy": "O 68%, Cs 29%", "motion": "turns HSO₄ groups"}, {"frequency_cm-1": 67, "symmetry": "Au (∥ b)", "relative_intensity": 0, "raman_active": false, "kinetic_energy": "O 51%, Cs 37%"}, {"frequency_cm-1": 68, "symmetry": "Ag", "relative_intensity": null, "raman_active": true, "kinetic_energy": "O 61%, S 20%, Cs 19%", "motion": "shifts HSO₄ groups"}, {"frequency_cm-1": 69, "symmetry": "Bu (⊥ b)", "relative_intensity": 0, "raman_active": false, "kinetic_energy": "O 84%", "motion": "turns HSO₄ groups"}, {"frequency_cm-1": 78, "symmetry": "Bu (⊥ b)", "relative_intensity": 1, "raman_active": false, "kinetic_energy": "O 45%, Cs 37%, S 18%"}, {"frequency_cm-1": 80, "symmetry": "Bg", "relative_intensity": null, "raman_active": true, "kinetic_energy": "O 70%, Cs 15%"}, {"frequency_cm-1": 81, "symmetry": "Au (∥ b)", "relative_intensity": 0, "raman_active": false, "kinetic_energy": "O 65%, Cs 18%, S 17%"}, {"frequency_cm-1": 88, "symmetry": "Bg", "relative_intensity": null, "raman_active": true, "kinetic_energy": "O 59%, S 20%, Cs 20%", "motion": "shifts HSO₄ groups"}, {"frequency_cm-1": 91, "symmetry": "Au (∥ b)", "relative_intensity": 0, "raman_active": false, "kinetic_energy": "O 69%, S 15%"}, {"frequency_cm-1": 92, "symmetry": "Bu (⊥ b)", "relative_intensity": 2, "raman_active": false, "kinetic_energy": "O 46%, Cs 38%, S 16%"}, {"frequency_cm-1": 93, "symmetry": "Ag", "relative_intensity": null, "raman_active": true, "kinetic_energy": "O 48%, Cs 30%, S 22%", "motion": "shifts HSO₄ groups"}, {"frequency_cm-1": 96, "symmetry": "Bg", "relative_intensity": null, "raman_active": true, "kinetic_energy": "O 72%, S 16%"}, {"frequency_cm-1": 97, "symmetry": "Au (∥ b)", "relative_intensity": 0, "raman_active": false, "kinetic_energy": "O 79%", "motion": "turns HSO₄ groups"}, {"frequency_cm-1": 104, "symmetry": "Ag", "relative_intensity": null, "raman_active": true, "kinetic_energy": "O 63%, S 27%", "motion": "shifts HSO₄ groups"}, {"frequency_cm-1": 105, "symmetry": "Bu (⊥ b)", "relative_intensity": 0, "raman_active": false, "kinetic_energy": "O 73%, S 20%", "motion": "shifts HSO₄ groups"}, {"frequency_cm-1": 115, "symmetry": "Bg", "relative_intensity": null, "raman_active": true, "kinetic_energy": "O 86%", "motion": "turns HSO₄ groups"}, {"frequency_cm-1": 116, "symmetry": "Ag", "relative_intensity": null, "raman_active": true, "kinetic_energy": "O 97%", "motion": "turns HSO₄ groups"}, {"frequency_cm-1": 116, "symmetry": "Au (∥ b)", "relative_intensity": 0, "raman_active": false, "kinetic_energy": "O 87%", "motion": "turns HSO₄ groups"}, {"frequency_cm-1": 121, "symmetry": "Bu (⊥ b)", "relative_intensity": 0, "raman_active": false, "kinetic_energy": "O 89%", "motion": "turns HSO₄ groups"}, {"frequency_cm-1": 186, "symmetry": "Ag", "relative_intensity": null, "raman_active": true, "kinetic_energy": "O 91%", "motion": "turns HSO₄ groups"}, {"frequency_cm-1": 189, "symmetry": "Bu (⊥ b)", "relative_intensity": 3, "raman_active": false, "kinetic_energy": "O 90%", "motion": "turns HSO₄ groups"}, {"frequency_cm-1": 197, "symmetry": "Au (∥ b)", "relative_intensity": 0, "raman_active": false, "kinetic_energy": "O 82%, S 15%"}, {"frequency_cm-1": 197, "symmetry": "Bg", "relative_intensity": null, "raman_active": true, "kinetic_energy": "O 82%, S 16%"}, {"frequency_cm-1": 407, "symmetry": "Bu (⊥ b)", "relative_intensity": 0, "raman_active": false, "kinetic_energy": "O 98%", "motion": "bends HSO₄ groups"}, {"frequency_cm-1": 408, "symmetry": "Ag", "relative_intensity": null, "raman_active": true, "kinetic_energy": "O 98%", "motion": "bends HSO₄ groups"}, {"frequency_cm-1": 413, "symmetry": "Bg", "relative_intensity": null, "raman_active": true, "kinetic_energy": "O 98%", "motion": "bends HSO₄ groups"}, {"frequency_cm-1": 416, "symmetry": "Au (∥ b)", "relative_intensity": 0, "raman_active": false, "kinetic_energy": "O 98%", "motion": "bends HSO₄ groups"}, {"frequency_cm-1": 425, "symmetry": "Ag", "relative_intensity": null, "raman_active": true, "kinetic_energy": "O 95%", "motion": "bends HSO₄ groups"}, {"frequency_cm-1": 428, "symmetry": "Bu (⊥ b)", "relative_intensity": 0, "raman_active": false, "kinetic_energy": "O 95%", "motion": "bends HSO₄ groups"}, {"frequency_cm-1": 458, "symmetry": "Au (∥ b)", "relative_intensity": 0, "raman_active": false, "kinetic_energy": "O 95%", "motion": "bends HSO₄ groups"}, {"frequency_cm-1": 459, "symmetry": "Bg", "relative_intensity": null, "raman_active": true, "kinetic_energy": "O 95%", "motion": "bends HSO₄ groups"}, {"frequency_cm-1": 562, "symmetry": "Bu (⊥ b)", "relative_intensity": 5, "raman_active": false, "kinetic_energy": "O 77%, S 22%", "motion": "bends HSO₄ groups"}, {"frequency_cm-1": 565, "symmetry": "Au (∥ b)", "relative_intensity": 0, "raman_active": false, "kinetic_energy": "O 78%, S 20%", "motion": "bends HSO₄ groups"}, {"frequency_cm-1": 566, "symmetry": "Ag", "relative_intensity": null, "raman_active": true, "kinetic_energy": "O 78%, S 21%", "motion": "bends HSO₄ groups"}, {"frequency_cm-1": 569, "symmetry": "Bg", "relative_intensity": null, "raman_active": true, "kinetic_energy": "O 77%, S 20%", "motion": "bends HSO₄ groups"}, {"frequency_cm-1": 576, "symmetry": "Au (∥ b)", "relative_intensity": 0, "raman_active": false, "kinetic_energy": "O 75%, S 23%", "motion": "bends HSO₄ groups"}, {"frequency_cm-1": 578, "symmetry": "Bg", "relative_intensity": null, "raman_active": true, "kinetic_energy": "O 77%, S 22%", "motion": "bends HSO₄ groups"}, {"frequency_cm-1": 580, "symmetry": "Bu (⊥ b)", "relative_intensity": 1, "raman_active": false, "kinetic_energy": "O 79%, S 19%", "motion": "bends HSO₄ groups"}, {"frequency_cm-1": 580, "symmetry": "Ag", "relative_intensity": null, "raman_active": true, "kinetic_energy": "O 80%, S 18%", "motion": "bends HSO₄ groups"}, {"frequency_cm-1": 591, "symmetry": "Au (∥ b)", "relative_intensity": 4, "raman_active": false, "kinetic_energy": "O 77%, S 21%", "motion": "bends HSO₄ groups"}, {"frequency_cm-1": 594, "symmetry": "Ag", "relative_intensity": null, "raman_active": true, "kinetic_energy": "O 75%, S 21%", "motion": "bends HSO₄ groups"}, {"frequency_cm-1": 594, "symmetry": "Bg", "relative_intensity": null, "raman_active": true, "kinetic_energy": "O 78%, S 20%", "motion": "bends HSO₄ groups"}, {"frequency_cm-1": 594, "symmetry": "Bu (⊥ b)", "relative_intensity": 1, "raman_active": false, "kinetic_energy": "O 76%, S 21%", "motion": "bends HSO₄ groups"}, {"frequency_cm-1": 835, "symmetry": "Au (∥ b)", "relative_intensity": 3, "raman_active": false, "kinetic_energy": "O 70%, S 29%", "motion": "stretches S–O"}, {"frequency_cm-1": 839, "symmetry": "Ag", "relative_intensity": null, "raman_active": true, "kinetic_energy": "O 63%, S 33%", "motion": "stretches S–O"}, {"frequency_cm-1": 840, "symmetry": "Bg", "relative_intensity": null, "raman_active": true, "kinetic_energy": "O 67%, S 28%", "motion": "stretches S–O"}, {"frequency_cm-1": 843, "symmetry": "Bu (⊥ b)", "relative_intensity": 12, "raman_active": false, "kinetic_energy": "O 65%, S 31%", "motion": "stretches S–O"}, {"frequency_cm-1": 870, "symmetry": "Au (∥ b)", "relative_intensity": 4, "raman_active": false, "kinetic_energy": "H 95%", "motion": "bends HSO₄ groups"}, {"frequency_cm-1": 873, "symmetry": "Bg", "relative_intensity": null, "raman_active": true, "kinetic_energy": "H 91%", "motion": "bends HSO₄ groups"}, {"frequency_cm-1": 883, "symmetry": "Ag", "relative_intensity": null, "raman_active": true, "kinetic_energy": "H 88%", "motion": "bends HSO₄ groups"}, {"frequency_cm-1": 884, "symmetry": "Bu (⊥ b)", "relative_intensity": 2, "raman_active": false, "kinetic_energy": "H 89%", "motion": "bends HSO₄ groups"}, {"frequency_cm-1": 1019, "symmetry": "Ag", "relative_intensity": null, "raman_active": true, "kinetic_energy": "O 84%", "motion": "stretches S–O"}, {"frequency_cm-1": 1021, "symmetry": "Bu (⊥ b)", "relative_intensity": 19, "raman_active": false, "kinetic_energy": "O 84%", "motion": "stretches S–O"}, {"frequency_cm-1": 1058, "symmetry": "Au (∥ b)", "relative_intensity": 3, "raman_active": false, "kinetic_energy": "O 83%, S 17%", "motion": "stretches S–O symmetrically"}, {"frequency_cm-1": 1066, "symmetry": "Bg", "relative_intensity": null, "raman_active": true, "kinetic_energy": "O 82%, S 18%", "motion": "stretches S–O symmetrically"}, {"frequency_cm-1": 1175, "symmetry": "Bu (⊥ b)", "relative_intensity": 31, "raman_active": false, "kinetic_energy": "O 54%, S 36%", "motion": "stretches S–O antisymmetrically"}, {"frequency_cm-1": 1182, "symmetry": "Ag", "relative_intensity": null, "raman_active": true, "kinetic_energy": "O 52%, S 34%", "motion": "stretches S–O antisymmetrically"}, {"frequency_cm-1": 1183, "symmetry": "Au (∥ b)", "relative_intensity": 0, "raman_active": false, "kinetic_energy": "O 56%, S 41%", "motion": "stretches S–O antisymmetrically"}, {"frequency_cm-1": 1186, "symmetry": "Bg", "relative_intensity": null, "raman_active": true, "kinetic_energy": "O 56%, S 43%", "motion": "stretches S–O antisymmetrically"}, {"frequency_cm-1": 1232, "symmetry": "Ag", "relative_intensity": null, "raman_active": true, "kinetic_energy": "O 55%, S 45%", "motion": "stretches S–O antisymmetrically"}, {"frequency_cm-1": 1242, "symmetry": "Au (∥ b)", "relative_intensity": 26, "raman_active": false, "kinetic_energy": "O 54%, S 45%", "motion": "stretches S–O antisymmetrically"}, {"frequency_cm-1": 1253, "symmetry": "Bu (⊥ b)", "relative_intensity": 9, "raman_active": false, "kinetic_energy": "O 54%, S 44%", "motion": "stretches S–O antisymmetrically"}, {"frequency_cm-1": 1259, "symmetry": "Bg", "relative_intensity": null, "raman_active": true, "kinetic_energy": "O 54%, S 45%", "motion": "stretches S–O antisymmetrically"}, {"frequency_cm-1": 1317, "symmetry": "Bg", "relative_intensity": null, "raman_active": true, "kinetic_energy": "H 93%", "motion": "bends HSO₄ groups"}, {"frequency_cm-1": 1318, "symmetry": "Au (∥ b)", "relative_intensity": 1, "raman_active": false, "kinetic_energy": "H 91%", "motion": "bends HSO₄ groups"}, {"frequency_cm-1": 1334, "symmetry": "Bu (⊥ b)", "relative_intensity": 10, "raman_active": false, "kinetic_energy": "H 79%", "motion": "bends HSO₄ groups"}, {"frequency_cm-1": 1345, "symmetry": "Ag", "relative_intensity": null, "raman_active": true, "kinetic_energy": "H 77%", "motion": "bends HSO₄ groups"}, {"frequency_cm-1": 2930, "symmetry": "Ag", "relative_intensity": null, "raman_active": true, "kinetic_energy": "H 93%", "motion": "stretches O–H"}, {"frequency_cm-1": 2934, "symmetry": "Bu (⊥ b)", "relative_intensity": 100, "raman_active": false, "kinetic_energy": "H 93%", "motion": "stretches O–H"}, {"frequency_cm-1": 3013, "symmetry": "Bg", "relative_intensity": null, "raman_active": true, "kinetic_energy": "H 93%", "motion": "stretches O–H"}, {"frequency_cm-1": 3013, "symmetry": "Au (∥ b)", "relative_intensity": 36, "raman_active": false, "kinetic_energy": "H 93%", "motion": "stretches O–H"}]}, "structure": {"cell": {"a": 7.783, "b": 8.172, "c": 7.732, "beta": 110.61}, "sites": [["Cs", "4e", 0.2147, 0.1292, 0.2088], ["H", "4e", 0.3701, 0.7049, 0.9529], ["S", "4e", 0.2479, 0.6316, 0.2216], ["O", "4e", 0.1025, 0.7507, 0.142], ["O", "4e", 0.1951, 0.0014, 0.8167], ["O", "4e", 0.3323, 0.5729, 0.0901], ["O", "4e", 0.4134, 0.727, 0.368]], "relaxed_in": "r²SCAN", "starting_structure": "a measured one from the Crystallography Open Database"}, "ground_state": {"method": "r²SCAN", "program": "dft", "energy_above_hull_meV_per_atom": 0, "magnetic_order": "none"}, "notes_on_the_results": {"notes": ["The Born charges, as means over directions and each element's atoms, are 1.37 for Cs, 0.78 for H, 3.31 for S and −1.36 for O. A line's dipole needn't follow from the mean Born charges, since their principal values run from 0.26 to 1.73 for H and from −2.44 to −0.73 for O."]}, "run_times": {"this_property": ["r²SCAN DFPT Γ-point phonons, permittivity and Born charges with their ground state (28 atoms, 3×3×3 k-mesh, further k-points of its own for the field's response): 63 s on 16 vCPUs (AMD EPYC)."]}}